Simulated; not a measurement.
{"formula": "GaPoBr", "space_group": "Pnnm", "property": "spin–orbit splittings at the band edges", "method": {"name": "r²SCAN with spin–orbit coupling", "program": "dft", "known_error": "In our tests on 11 semiconductors with no atom heavier than tellurium, r²SCAN's split-off energies were typically 5% under the measured ones (in Carrier and Wei, arXiv:cond-mat/0403409), while its gaps are usually too narrow, and its spin splittings have had only one test against measurement (Sakano et al., arXiv:1205.3005)."}, "notes": ["The bands, and so the gap, were made self-consistent with spin–orbit coupling, with no atom moved.", "The crystal has an inversion, which with time reversal keeps every level twofold, so no band's spins are split.", "The remaining notes are on the crystal's structure and ground state.", "Nearly all the compounds of Po from which the hull is built are copies of like elements' compounds, so a missing competing phase is likelier than usual.", "Without spin–orbit coupling, the gap in r²SCAN+rVV10 of a compound of Pb, Bi or Po can be far wider than the real one, as it is in PbTe and Bi₂Te₃.", "With spin–orbit coupling a gap in r²SCAN+rVV10 is usually too narrow, so it needn't be nearer the real one than the gap without."], "structure": {"cell": {"a": 6.07, "b": 15.006, "c": 4.212}, "sites": [["Ga", "4g", 0.0115, 0.1914, 0], ["Po", "4g", 0.2388, 0.3475, 0], ["Br", "4g", 0.2664, 0.0721, 0]], "relaxed_in": "r²SCAN+rVV10", "starting_structure": "a guess, made by putting other elements into another crystal's structure, with its cell estimated from like compounds, by learned potentials and a fit to DFT's volumes"}, "values": {"r²SCAN_gap_without_the_coupling_eV": 1.72, "r²SCAN_gap_with_the_coupling_eV": 1.13, "valence_top_at": "Γ", "conduction_bottom_at": "Γ", "valence_spin_splitting_meV": 0, "valence_spin_splitting_coefficient_α_eV_Å": 0, "conduction_spin_splitting_meV": 0, "conduction_spin_splitting_coefficient_α_eV_Å": 0}, "ground_state": {"method": "r²SCAN+rVV10", "program": "dft", "energy_above_hull_meV_per_atom": 0, "magnetic_order": "none"}, "notes_on_the_results": {"notes": ["Without the coupling, neither edge is a threefold level that lies clear of the other bands, so no split-off energy is given."]}, "run_times": {"this_property": ["r²SCAN single point, 2 runs (12 atoms): 15 s (24 k-points) and 33 s (100 k-points) on 4 vCPUs (Intel Xeon).", "r²SCAN single point with band energies (12 atoms, 24 k-points, bands at 57 k-points): 11 s on 16 vCPUs (Intel Xeon).", "r²SCAN single point with band energies (12 atoms, 24 k-points, bands at 4 k-points): 19 s on 4 vCPUs (Intel Xeon).", "r²SCAN+SOC single point with band energies (12 atoms, 24 k-points, with a search for the band edges over many further k-points): 7.3 min on 16 vCPUs (Intel Xeon).", "Together these used 2.1 vCPU-hours."]}}